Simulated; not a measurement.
{"formula": "LaAuTe2", "space_group": "Pbcm", "property": "lattice thermal conductivity", "of": {"temperature_K": 300}, "method": {"name": "the phonons' Boltzmann equation with three-phonon, four-phonon and isotope scattering, and wave-like tunnelling between branches, on forces from r²SCAN+rVV10", "program": "The DFT code, phono3py 4.13 and FourPhonon 1.3, with our own scripts for the force constants", "known_error": "In our test of r²SCAN near 300 K on 44 crystals that are bonded in three dimensions, it lay typically 13% above single crystals' measured values and 50% above polycrystals', and one in ten was off by a factor of 2."}, "notes": ["The crystal is taken as perfectly ordered, and any mixing of its elements on one kind of site, as in a solid solution, would usually lower the conductivity, and greatly if their masses differ widely.", "The conductivity is a mean over directions, for the perfect lattice as it is at 0 K, whether or not that survives to this temperature.", "The force constants were fitted to the forces in 86 randomly displaced supercells, with Born charges found by perturbation theory with r²SCAN.", "The strongest bonds set the cubic forces' share, which says little of a loosely held atom.", "The carriers' medians are weighted by the heat that each mode carries, and that of the free path needn't be the product of the other two. These medians follow whichever modes still carry the heat, so more scattering can raise them.", "Branches are counted from the lowest at each wavevector.", "The phonons' mesh has 441 wavevectors, and a listed mode's share of the heat is that of all its equivalent wavevectors together. The modes nearest Γ also stand for the longer waves that the mesh misses, so their shares, and those of the lowest frequencies, depend on the mesh.", "Tunnelling between branches is in the conductivity, and is left out of the shares of the heat and of the medians.", "An element's sites are numbered in the order in which the structure lists them.", "Wavevectors q are in the reciprocal axes of the conventional cell.", "The values leave out spin–orbit coupling.", "The remaining notes are on the crystal's structure and ground state.", "Without spin–orbit coupling, a narrow gap in r²SCAN+rVV10 of a compound of Sb, Te, Hg or Tl can be too wide as well as too narrow.", "With spin–orbit coupling a gap in r²SCAN+rVV10 is usually too narrow, so it needn't be nearer the real one than the gap without."], "values": {"conductivity_W_per_m_K": 1.2, "conductivity_by_axis_W_per_m_K": {"a": 0.75, "b": 1.4, "c": 1.5}, "isotopically_pure_conductivity_W_per_m_K": 1.2, "conductivity_in_100_nm_grains_W_per_m_K": 0.95, "conductivity_by_axis_within_one_100_nm_grain_W_per_m_K": {"a": 0.55, "b": 1.1, "c": 1.2}, "frequency_below_which_heat_is_carried_in_100_nm_grains_cm-1": {"50%": 35, "90%": 98}, "percent_of_heat_by_the_lowest_three_branches_in_100_nm_grains": 48, "lattice_thermal_diffusivity_mm2_per_s": 0.87, "isochoric_heat_capacity_MJ_per_m3_K": 1.39, "heat_carriers": {"median_free_path_nm": 15, "median_speed_km_per_s": 1.3, "median_lifetime_ps": 13, "percent_of_heat_capacity_that_carries_half_the_heat": 1.6}, "frequency_below_which_heat_is_carried_cm-1": {"50%": 27, "90%": 91}, "percent_of_heat_by_frequency_cm-1": {"0 to 20": 33, "20 to 40": 31, "40 to 60": 13, "60 to 80": 9, "80 to 100": 7, "100 to 120": 4, "over 120": 3}, "percent_of_heat_by_branch": {"1": 25, "2": 18, "3": 17, "4": 2, "5": 1, "6": 1, "7 to 48": 37}, "modes_that_carry_the_most_heat": [{"branch": 3, "at": "q = (0, 0, 1/7)", "equivalent_wavevectors": 2, "frequency_cm-1": 16, "speed_km_per_s": 2.8, "lifetime_ps": 61, "percent_of_heat": 3.2}, {"branch": 3, "at": "q = (0, 1/7, 0)", "equivalent_wavevectors": 2, "frequency_cm-1": 18, "speed_km_per_s": 2.9, "lifetime_ps": 47, "percent_of_heat": 2.9}, {"branch": 1, "at": "q = (0, 0, 1/7)", "equivalent_wavevectors": 2, "frequency_cm-1": 7, "speed_km_per_s": 1.3, "lifetime_ps": 160, "percent_of_heat": 2.0}, {"branch": 1, "at": "q = (0, 1/7, 1/7)", "equivalent_wavevectors": 4, "frequency_cm-1": 11, "speed_km_per_s": 1.4, "lifetime_ps": 80, "percent_of_heat": 1.9}, {"branch": 1, "at": "q = (1/9, 1/7, 1/7)", "equivalent_wavevectors": 8, "frequency_cm-1": 14, "speed_km_per_s": 1.4, "lifetime_ps": 45, "percent_of_heat": 1.8}, {"branch": 3, "at": "q = (1/9, 0, 0)", "equivalent_wavevectors": 2, "frequency_cm-1": 16, "speed_km_per_s": 2.9, "lifetime_ps": 32, "percent_of_heat": 1.7}, {"branch": 1, "at": "q = (1/9, 0, 0)", "equivalent_wavevectors": 2, "frequency_cm-1": 7, "speed_km_per_s": 1.2, "lifetime_ps": 190, "percent_of_heat": 1.7}, {"branch": 3, "at": "q = (1/9, 0, 1/7)", "equivalent_wavevectors": 4, "frequency_cm-1": 21, "speed_km_per_s": 2.4, "lifetime_ps": 24, "percent_of_heat": 1.7}], "heat_capacity_weighted_anharmonic_linewidth_percent_of_frequency": 2.5, "cubic_forces_at_classical_thermal_displacements_percent_of_harmonic": 22, "four_phonon_percent_of_heat_carrying_phonons_scattering": 12, "tunnelling_percent_of_conductivity": 12}, "structure": {"cell": {"a": 6.837, "b": 8.085, "c": 8.445}, "sites": [["La", "4d", 0.1765, 0.0449, 0.25], ["Au", "4c", 0.4927, 0.25, 0], ["Te", "4c", 0.9083, 0.25, 0], ["Te", "4d", 0.3655, 0.4229, 0.25]], "relaxed_in": "r²SCAN+rVV10", "starting_structure": "a calculated one from the Open Quantum Materials Database"}, "ground_state": {"method": "r²SCAN+rVV10", "program": "dft", "energy_above_hull_meV_per_atom": 25, "magnetic_order": "none"}, "notes_on_the_results": {"notes": ["The conductivity would be 13% higher without four-phonon scattering, and unchanged in the relaxation-time approximation.", "Our own correction for the longest sound waves, which phono3py's mesh samples poorly, gives 11% of the conductivity.", "The grains' walls are taken to scatter every phonon. The conductivity in grains includes 0.15 W/(m K) of tunnelling, which was calculated again with the walls' scattering added to the modes' widths. The values by axis within one grain include tunnelling.", "Tunnelling isn't calculated again for the mean values without four-phonon scattering and with one isotope of each element, but is held at 0.15 W/(m K).", "By the fitted force constants, the lowest optical mode at Γ is 31 cm⁻¹, with 46% of its kinetic energy on Au and 44% on Te (32% on Te2 and 12% on Te1); and the lowest mode of the waves that double the cell, at q = (1/2, 0, 0), is 20 cm⁻¹, moving the atoms mostly along c, with 44% of its kinetic energy on Te (24% on Te1 and 20% on Te2), 29% on Au and 27% on La. Under 40 cm⁻¹ the fit can be off by tens of cm⁻¹, and can hide a weak instability. A mode can be low because its atoms are heavy, so these shares needn't show which atom is held most loosely.", "A separate calculation of its harmonic spectrum, by frozen waves, found no imaginary mode at its own wavevectors."]}, "run_times": {"this_property": ["Drawing of randomly displaced supercells: 2 s on 4 vCPUs (AMD EPYC).", "r²SCAN+rVV10 single point, 90 runs: from 8 s (48 atoms, 4 k-points) to 2.3 min (80 atoms, 6 k-points) on 16 vCPUs, summing to 51 min.", "r²SCAN DFPT permittivity and Born charges with their ground state (16 atoms, 54 k-points, further k-points of its own for the field's response): 2.8 min on 16 vCPUs (Intel Xeon).", "phono3py and FourPhonon, phonon Boltzmann transport with three-phonon scattering and randomly sampled four-phonon processes, after a fit of force constants to given forces (16 atoms, 441 three-phonon q-points): 3.0 min on 16 vCPUs (AMD EPYC).", "Together these used 15 vCPU-hours."]}}